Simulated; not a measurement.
{"formula": "RuIr3O8", "space_group": "Immm", "property": "Bader charges", "method": {"name": "r²SCAN, with Bader's analysis of the density", "program": "our DFT code", "known_error": "In our tests on over 100 crystals, our DFT code's and VASP's mean charges of an element differed by 0.01 e in the median, and by about 0.3 e at most, in perchlorates, where our DFT code's match a calculation with all the electrons."}, "notes": ["A Bader charge is not an oxidation state: in a salt it's usually smaller, and in an alloy it also counts how the atoms share the space.", "Our own script averages the atoms' charges, and gives any maximum of the density on a bond between two like atoms of a non-metal or metalloid to those atoms.", "Electrons between the atoms, as in an electride, count as an atom's unless the density has a maximum there.", "The values leave out spin–orbit coupling.", "The remaining notes are on the crystal's structure and ground state.", "Without a U, r²SCAN can turn an insulating oxide or halide with moments into a metal.", "The magnetic orders were compared without spin–orbit coupling, which is strong on Ru, and can change which is lowest.", "r²SCAN can give a metal moments that are too large, or that the real one lacks, and can choose the wrong order."], "structure": {"cell": {"a": 6.301, "b": 6.342, "c": 6.346}, "sites": [["Ru", "2a", 0, 0, 0], ["Ir", "2b", 0, 0.5, 0.5], ["Ir", "4f", 0.2509, 0.5, 0], ["O", "4i", 0, 0, 0.3077], ["O", "4j", 0.5, 0, 0.3081], ["O", "8n", 0.2493, 0.1918, 0]], "relaxed_in": "r²SCAN", "starting_structure": "an ordered model of a disordered alloy, made by putting other elements into a structure from the Materials Project or the Crystallography Open Database and relaxing it with the learned potential PET-OMat"}, "values": {"mean_charges_e": {"Ru": 1.83, "Ir": 1.87, "O": -0.93}, "mean_basin_volumes_Å3": {"Ru": 10.9, "Ir": 12.0, "O": 10.0}}, "ground_state": {"method": "r²SCAN", "program": "our DFT code", "energy_above_hull_meV_per_atom": 0, "magnetic_order": "ferromagnetic"}, "run_times": {"this_property": ["Our DFT code, r²SCAN single point with Bader charges (12 atoms, 768 k-points, spin-polarised): 56 s on 16 vCPUs (AMD EPYC)."]}}